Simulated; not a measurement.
{"step": "Al(CH3CH(CH2)CH3)2* + RhCl(PF3)2* → Al(CH3CH(CH2)CH3)2Cl* + Rh(PF3)2*", "abbreviations": {"CH3CH(CH2)CH3": "isobutyl, C4H9"}, "face": "RhAl(110)", "about": "Part of a network of reactions for the thermal atomic layer deposition of RhAl on itself. The slab was cut from the crystal at rev-vdW-DF2's lattice (a = 2.990 Å), and is 6.4 Å thick, with its lowest 50% of atoms held and Al and Rh outermost. In rev-vdW-DF2 it had the lowest surface energy of 8 endings of 5 low-index faces that aren't polar, each in its smallest cell, at chemical potentials midway between those of the film's equilibria with its two neighbouring solids. In rev-vdW-DF2's tests of this slab with Cl, CO and an adatom, a finer k-mesh than the energies' moved an energy of adsorption by up to 0.04 eV (2.3%), a wider cell (where the site was the same) by 0.009 eV (0.5%), and more held layers by 0.06 eV (3.7%), where the percentages are of those energies' mean size.", "method": "Plane-wave PAW DFT in our DFT code. rev-vdW-DF2 made the structures and vibrations, from starts that learned potentials proposed, and r²SCAN+rVV10, optB88-vdW and RPBE are single points on those structures. optB88-vdW is close kin to rev-vdW-DF2, so their agreement shows little, and RPBE has no dispersion, so it binds large fragments too weakly. A star marks what is adsorbed. Each fragment is alone in its cell on a clean face, where a film that grows is crowded and rough. Energies are electronic, with no zero-point energy unless they say so. The slab is Al56Rh56, with its lowest 56 atoms held, in a cell of 1.77 nm² by 25 Å, with a dipole correction. Its k-mesh is 2×2 shifted for structures and 2×2 shifted for energies, which are extrapolated from a Gaussian smearing of 0.2 eV. Each energy had a search for lower electronic states. rev-vdW-DF2's also tested for a magnet, and the other methods have spin only where it found one. Wavenumbers are with the slab held still, so by the reduced mass the stretch of a bond to one of its atoms is too low, by up to about half where that atom is much the lighter. Reactants and products are each at their lowest found, and apart, from runs that aren't among those timed here. For a metal complex that any cycle doses, a whole silane, H2, O2, O3 and N2O, that is only among the forms in which it lands from the gas. Atoms count as bonded within 1.22 times the sum of their covalent radii plus 0.1 Å, and hollows of different stacking aren't told apart.", "search": "The learned potential PET-MAD began 36 scans and 80 guesses with the bonds half made, and refined the lowest, which it also tried at 24 other places. Another learned potential climbed from 32 copies of the lowest tops. DFT tried 1 of the lowest paths, and a lower one may exist. Moves between sites and conformers are taken to be faster than the step. One calculator jumped between all these structures, which is the likely cause of any warning on its trajectory's energy.", "known_errors": ["Against 15 barriers of small molecules on Ru, Rh, Ir and NiAl, derived from measurements (three are those of functionals that match molecular beams, one of them RPBE), the mean absolute error was 0.41 eV (46% of the mean size) in rev-vdW-DF2, 0.50 (55%) in r²SCAN+rVV10, 0.35 (39%) in optB88-vdW and 0.16 (18%) in RPBE. On average rev-vdW-DF2 put the 7 from the gas 0.56 eV (77%) too low, the 5 splittings on the surface 0.29 eV (31%) too low and the 3 recombinations 0.28 eV (22%) too high. In rev-vdW-DF2, 29 differences between them of over 0.2 eV (0.87 on average) were 58% off, and 86% had the right sign. So rev-vdW-DF2 missed our pass mark (0.2 eV and 25%, with differences under 50% off and 85% right in sign). RPBE met it. Trends between faces are barely tested. No measured case had a halogen, a precursor or a large ligand, or was on Mo or a silicide.", "In all 26 whole reactions that were checked against tabulated enthalpies (of metal halides, carbonyls and RuO₄), all four methods put the way from the gaseous precursor to the film too far uphill, by a mean 1.6 to 1.9 eV a molecule (47% to 57% of the mean size). Their spread doesn't show this error, and how it's shared among the steps is unknown.", "A random 162 steps were searched again on PET-MAD alone, about three times as hard and from another seed. In rev-vdW-DF2 its top was over 0.1 eV lower (about 14% of a typical barrier) in 24, and that much higher in 11. Only 10 of the lower ones were converged saddles that lead to the products, and those were at most 0.5 eV lower.", "As a test of the program alone, VASP made r²SCAN+rVV10 single points on the same structures for 1099 steps of smaller fragments without spin. Its barriers differed from our DFT code's by a mean 0.004 eV (0.6% of their mean size), and by at most 0.03."], "outcome": "On the lowest proposed path DFT found no saddle, and its start relaxed straight to the products. The top is no stationary point: DFT relaxed it with its reacting coordinates held where PET-MAD's path was highest, and with springs on any other bond within the adsorbate that was about to part.", "top_above_the_reactants_eV": {"rev-vdW-DF2": 0.11, "r²SCAN+rVV10": 0.19, "optB88-vdW": 0.09, "RPBE": 0.05, "range": "0.14 eV, 127% of their mean size (0.10 eV without RPBE)"}, "rates": {"about": "By transition-state theory, at kT/h over the highest in free energy of the top and the two sides, with no tunnelling, diffusion or count of equivalent paths. Where two fragments meet, a constant is per site, and is to be multiplied by both coverages. The adsorbate's atoms vibrate harmonically on a rigid slab, with imaginary modes and those under 50 cm⁻¹ raised to that, which understates the entropy of what is loosely bound.", "°C": [200, 300, 400], "forward": {"rev-vdW-DF2_zero_point_change_to_the_top_eV": 0.04, "rev-vdW-DF2_prefactor_over_the_top_at_300_°C_per_s": "9.7e+12", "log10_rate_constant_per_s": {"rev-vdW-DF2": [11.3, 11.6, 11.9], "r²SCAN+rVV10": [10.5, 11.0, 11.3], "optB88-vdW": [11.6, 11.9, 12.1], "RPBE": [12.0, 12.2, 12.3], "range": [1.5, 1.2, 1.0], "range_without_RPBE": [1.1, 0.9, 0.8]}}, "backward": {"rev-vdW-DF2_zero_point_change_to_the_top_eV": 0.04, "rev-vdW-DF2_prefactor_over_the_top_at_300_°C_per_s": "2.2e+13", "log10_rate_constant_per_s": {"rev-vdW-DF2": [3.0, 4.8, 6.1], "r²SCAN+rVV10": [1.9, 3.9, 5.3], "optB88-vdW": [3.3, 5.1, 6.4], "RPBE": [4.2, 5.8, 7.0], "range": [2.3, 1.9, 1.7], "range_without_RPBE": [1.4, 1.2, 1.1]}}}, "in_rev-vdW-DF2": {"apart": {"Al(CH3CH(CH2)CH3)2*": "Al to 1 Rh", "RhCl(PF3)2*": "Rh to 2 Al and 2 Rh; Cl to 1 Rh", "Al(CH3CH(CH2)CH3)2Cl*": "Al to 1 Al and 1 Rh; Cl to 1 Al and 1 Rh", "Rh(PF3)2*": "Rh to 2 Al and 2 Rh"}, "along_the_path": {"top": {"eV_against_the_top_on_the_structures_mesh": 0.0, "parting_Rh28–Cl29_Å": 2.57, "forming_Al1–Cl29_Å": 3.7, "bonded": "Al to 2 Al and 2 Rh; Rh to 2 Al and 2 Rh; Cl to 1 Rh"}, "after": {"eV_against_the_top_on_the_structures_mesh": -0.75, "parting_Rh28–Cl29_Å": 4.07, "forming_Al1–Cl29_Å": 2.31, "bonded": "Al to 1 Al and 1 Rh; H to 1 Rh; Rh to 2 Al and 2 Rh; Cl to 1 Rh"}}, "at_the_top": {"bonds_to_the_slab_Å": {"Al1–Rh(s)": [2.56, 2.8], "Al1–Al(s)": [2.94, 3.12], "Rh28–Al(s)": [2.43, 2.53], "Rh28–Rh(s)": [2.85, 2.98], "Cl29–Rh(s)": [2.48]}, "own_bonds_Å": {"Al1–C2": 2.01, "C2–C5": 1.53, "C5–C7": 1.53, "C5–C11": 1.53, "Al1–C15": 2.02, "C15–C18": 1.54, "C18–C20": 1.53, "C18–C24": 1.53, "Rh28–Cl29": 2.57, "Rh28–P31": 2.24, "F30–P31": 1.59, "P31–F32": 1.58, "P31–F33": 1.59, "Rh28–P35": 2.17, "F34–P35": 1.59, "P35–F36": 1.59, "P35–F37": 1.58}, "bader_charge_e": -0.78, "bader_charges_e": {"Al1": 1.98, "C2": -0.67, "C5": 0.07, "C7": 0.01, "C11": 0.02, "C15": -0.69, "C18": 0.08, "C20": 0.02, "C24": 0.02, "Rh28": -0.74, "Cl29": -0.49, "F30": -0.81, "P31": 2.37, "F32": -0.79, "F33": -0.81, "F34": -0.79, "P35": 2.37, "F36": -0.82, "F37": -0.81}, "work_function_eV": {"clean": 5.02, "with_it": 5.12}, "d_band_centre_of_the_bonded_atoms_when_clean_eV": -1.62, "largest_move_of_a_slab_atom_Å": 0.12, "wavenumbers_cm-1": "7 26 27 33 35 38 42 45 49 57 59 65 69 79 83 85 88 108 113 115 141 158 160 169 187 192 206 213 224 228 235 239 265 269 273 310 325 333 340 346 363 365 380 409 414 468 490 560 574 619 652 760 773 782 791 798 803 804 820 891 893 924 934 936 938 971 984 1027 1043 1131 1134 1149 1150 1172 1177 1271 1289 1291 1295 1342 1344 1359 1361 1372 1379 1427 1430 1433 1434 1445 1446 1449 1452 2673 2819 2840 2868 2878 2901 2914 2920 2926 2929 2962 2979 2987 2987 2992 2993 3006 3011", "structure_Å": "Al1 0.00 0.00 2.11; C2 0.68 -1.47 3.30; H3 0.10 -2.38 3.08; H4 0.38 -1.16 4.32; C5 2.18 -1.78 3.31; H6 2.50 -2.05 2.27; C7 3.00 -0.55 3.72; H8 2.73 -0.24 4.74; H9 2.81 0.31 3.05; H10 4.08 -0.75 3.70; C11 2.52 -2.99 4.18; H12 1.98 -3.88 3.85; H13 3.60 -3.20 4.16; H14 2.24 -2.79 5.23; C15 -1.02 1.48 3.02; H16 -0.35 1.77 3.86; H17 -1.04 2.39 2.38; C18 -2.44 1.24 3.57; H19 -3.06 0.79 2.76; C20 -3.12 2.56 3.96; H21 -4.15 2.39 4.32; H22 -3.17 3.24 3.09; H23 -2.55 3.07 4.75; C24 -2.44 0.26 4.74; H25 -1.86 0.67 5.58; H26 -3.47 0.07 5.10; H27 -2.01 -0.71 4.47; Rh28 -2.66 -4.56 1.86; Cl29 -3.08 -2.05 2.19; F30 -5.83 -4.48 3.02; P31 -4.40 -5.17 3.14; F32 -4.23 -4.97 4.70; F33 -4.89 -6.68 3.19; F34 -1.08 -5.25 4.50; P35 -1.15 -5.66 2.97; F36 0.43 -5.63 2.74; F37 -1.30 -7.22 3.21; Al(s) -1.33 1.54 -0.01; Al(s) 1.14 -1.94 -0.05; Rh(s) 1.10 0.63 -0.12; Rh(s) -1.30 -1.05 -0.14; Al(s) -1.24 -3.69 -0.04; Al(s) -3.82 -5.49 -0.07; Rh(s) -3.72 -2.78 -0.09; Rh(s) -1.31 -6.31 -0.14"}}, "notes": ["Whatever has over nine atoms other than H is in a wider cell than the rest. Each energy is taken against its own cell's clean slab."], "run_times": ["a search for a fragment's poses with the learned potential PET-MAD (139 atoms): 1,195 s on 16 vCPUs (AMD EPYC).", "a search for a step's saddles with the learned potential PET-MAD (149 atoms): 4,077 s on 16 vCPUs (Intel Xeon).", "rev-vdW-DF2 search for a saddle and its ends in our DFT code, with the learned potential PET-MAD choosing the steps (149 atoms): 2,602 s on 16 vCPUs (Intel Xeon).", "rev-vdW-DF2 relaxation of a slab in our DFT code (112 atoms): 67 s on 16 vCPUs (AMD EPYC).", "rev-vdW-DF2 single point on a slab in our DFT code, with a search for lower electronic states, 3 runs (112 to 149 atoms): 44 to 496 s each on 16 vCPUs (AMD EPYC).", "r²SCAN+rVV10 single point on a slab in our DFT code, with a search for lower electronic states, 2 runs (112 to 149 atoms): 207 to 318 s each on 16 vCPUs (AMD EPYC, Intel Xeon).", "optB88-vdW single point on a slab in our DFT code, with a search for lower electronic states, 2 runs (112 to 149 atoms): 58 to 214 s each on 16 vCPUs (AMD EPYC, Intel Xeon).", "RPBE single point on a slab in our DFT code, with a search for lower electronic states, 2 runs (112 to 149 atoms): 44 to 45 s each on 16 vCPUs (AMD EPYC).", "searches for saddles and their ends with a learned potential, and not DFT (149 atoms): 40 s on one shared H100.", "rev-vdW-DF2 force constants of an adsorbate by finite differences in our DFT code, 7 runs (149 atoms): 851 to 1,571 s each on 16 vCPUs (AMD EPYC, Intel Xeon)."]}